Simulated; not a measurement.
{"fragment": "Al(CH3CH(CH2)CH3)(dmap)", "formula": "AlC9H21NO", "abbreviations": {"CH3CH(CH2)CH3": "isobutyl, C4H9", "dmap": "1-dimethylamino-2-propoxide, C5H12NO"}, "face": "NiAl(100)", "about": "Part of a network of reactions for the thermal atomic layer deposition of NiAl on itself. The slab was cut from the crystal at rev-vdW-DF2's lattice (a = 2.881 Å), and is 8.6 Å thick, with its lowest 57% of atoms held and Al outermost. In rev-vdW-DF2 its surface energy is 26% above that of the lowest face that was tried, (110), at chemical potentials midway between those of the film's equilibria with its two neighbouring solids. In rev-vdW-DF2's tests of this slab with Cl, CO and an adatom, a finer k-mesh than the energies' moved an energy of adsorption by up to 0.02 eV (1.4%), a wider cell (where the site was the same) by 0.007 eV (0.4%), and more held layers by 0.03 eV (1.9%), where the percentages are of those energies' mean size.", "method": "Plane-wave PAW DFT. rev-vdW-DF2 made the structures and vibrations, from starts that learned potentials proposed, and r²SCAN+rVV10, optB88-vdW and RPBE are single points on those structures. optB88-vdW is close kin to rev-vdW-DF2, so their agreement shows little, and RPBE has no dispersion, so it binds large fragments too weakly. A star marks what is adsorbed. Each fragment is alone in its cell on a clean face, where a film that grows is crowded and rough. Energies are electronic, with no zero-point energy unless they say so. The slab is Al72Ni54, with its lowest 72 atoms held, in a cell of 1.49 nm² by 27.5 Å, with a dipole correction. Its k-mesh is 2×2 shifted for structures and 3×3 shifted for energies, which are extrapolated from a Gaussian smearing of 0.2 eV. Each energy had a search for lower electronic states. rev-vdW-DF2's also tested for a magnet, and the other methods have spin only where it found one. Free molecules and solids were relaxed in rev-vdW-DF2 too, in cells and meshes of their own, and each method has one cutoff for them and the slab. Atoms count as bonded within 1.22 times the sum of their covalent radii plus 0.1 Å, and hollows of different stacking aren't told apart. Wavenumbers are with the slab held still, so by the reduced mass the stretch of a bond to one of its atoms is too low, by up to about half where that atom is much the lighter.", "search": "The learned potential PET-MAD relaxed 112 starts, which were made by docking it at random sites. It then tried 96 changes to the lowest. Another learned potential relaxed 144 more starts. DFT relaxed 5 of the proposed structures. Its state came from none of those searches' starts, but from a second search or a saddle's descent.", "known_errors": ["Against 9 binding energies of H, O and small molecules on Ru, Rh and Ir, derived from measurements, the mean absolute error was 0.33 eV (29% of the mean size) in rev-vdW-DF2, 0.49 (43%) in r²SCAN+rVV10, 0.33 (29%) in optB88-vdW and 0.29 (25%) in RPBE. In rev-vdW-DF2, all of them were too strong. RPBE's error is mostly that of NH₃ and two alkanes, which it binds too weakly or not at all. In rev-vdW-DF2, 7 differences between them of over 0.2 eV (0.61 on average) were 25% off, and 100% had the right sign. So rev-vdW-DF2 missed our pass mark (0.2 eV and 25%, with differences under 50% off and 85% right in sign). Trends between faces are barely tested. No measured case had a halogen, a precursor or a large ligand, or was on Mo or a compound.", "In all 26 whole reactions that were checked against tabulated enthalpies (of metal halides, carbonyls and RuO₄), all four methods put the way from the gaseous precursor to the film too far uphill, by a mean 1.6 to 1.9 eV a molecule (47% to 57% of the mean size). Their spread doesn't show this error, and how it's shared among the steps is unknown.", "A random 75 early fragments were searched again, about three times as hard and from another seed. In rev-vdW-DF2 that found a state over 0.1 eV lower (3% of a mean formation energy) in 6 of them, by at most 0.8 eV. The larger ones among them had had about 50 to 65 starts on PET-MAD, where later ones have 112."], "first_starts_that_became_something_else_on_PET-MAD": {"Al(dmap)* + CH3CH(CH2)CH3*": 6}, "formation_energy_eV": {"reaction": "Al(solid) + 9 CH4(g) + H2O(g) + NH3(g) → Al(CH3CH(CH2)CH3)(dmap)* + 10 H2(g)", "rev-vdW-DF2": 3.37, "r²SCAN+rVV10": 4.05, "optB88-vdW": 2.99, "RPBE": 6.94, "range": "3.95 eV, 91% of their mean size (1.06 eV without RPBE)", "signs": "agree"}, "in_rev-vdW-DF2": {"bonded": "Al to 4 Al; O to 1 Al; N to 1 Al", "bonds_to_the_slab_Å": {"Al1–Al(s)": [2.66, 2.73, 2.83, 2.96], "O21–Al(s)": [1.87], "N25–Al(s)": [2.21]}, "own_bonds_Å": {"Al1–C2": 2.0, "C2–C5": 1.54, "C5–C7": 1.53, "C5–C11": 1.53, "C15–C19": 1.52, "Al1–O21": 1.93, "C19–O21": 1.44, "C19–C22": 1.52, "C22–N25": 1.5, "N25–C26": 1.49, "N25–C30": 1.49}, "bader_charge_e": -0.72, "bader_charges_e": {"Al1": 1.15, "C2": -0.65, "C5": 0.08, "C7": 0.03, "C11": 0.01, "C15": 0.01, "C19": 0.49, "O21": -1.47, "C22": 0.26, "N25": -1.1, "C26": 0.27, "C30": 0.27}, "work_function_eV": {"clean": 4.24, "with_it": 3.45}, "largest_move_of_a_slab_atom_Å": 0.16, "poses_and_their_eV_above_it_on_the_structures_mesh": [["Al to 4 Al; O to 1 Al; N to 1 Al", 0.0], ["Al to 2 Al; O to 1 Al", 0.14], ["Al to 2 Al; O to 1 Al", 0.17]], "structure_Å": "Al1 0.00 0.00 1.96; C2 -0.29 -0.55 3.86; H3 -1.30 -0.20 4.14; H4 0.41 -0.09 4.57; C5 -0.22 -2.09 3.99; H6 -0.77 -2.54 3.14; C7 -0.89 -2.58 5.28; H8 -0.85 -3.68 5.35; H9 -1.95 -2.28 5.32; H10 -0.38 -2.16 6.16; C11 1.23 -2.57 3.91; H12 1.71 -2.25 2.98; H13 1.82 -2.16 4.75; H14 1.29 -3.67 3.96; C15 1.41 2.81 3.55; H16 1.84 1.81 3.68; H17 2.03 3.36 2.82; H18 1.46 3.34 4.52; C19 -0.03 2.71 3.07; H20 -0.62 2.17 3.84; O21 -0.12 1.92 1.87; C22 -0.61 4.11 2.91; H23 -0.59 4.56 3.92; H24 0.04 4.73 2.27; N25 -2.01 4.24 2.38; C26 -2.88 3.17 2.94; H27 -3.92 3.37 2.63; H28 -2.83 3.19 4.04; H29 -2.58 2.19 2.56; C30 -2.53 5.54 2.87; H31 -2.54 5.54 3.98; H32 -3.55 5.70 2.50; H33 -1.88 6.36 2.51; Al(s) 0.00 2.25 0.04; Al(s) 2.01 0.12 0.11; Al(s) -2.07 0.11 0.04; Al(s) -0.06 -1.78 -0.02; Al(s) -2.08 4.26 0.16"}, "run_times": ["a search for a fragment's poses with the learned potential PET-MAD (159 atoms): 1,418 s on 16 vCPUs (AMD EPYC).", "relaxations with a learned potential, and not DFT (159 atoms): 32 s on one shared H100.", "rev-vdW-DF2 relaxation of a slab, 6 runs (126 to 159 atoms): 69 to 1,335 s each on 16 vCPUs (AMD EPYC, Intel Xeon).", "rev-vdW-DF2 single point on a slab, with a search for lower electronic states, 3 runs (126 to 159 atoms): 41 to 1,263 s each on 16 vCPUs (AMD EPYC, Intel Xeon).", "r²SCAN+rVV10 single point on a slab, with a search for lower electronic states, 2 runs (126 to 159 atoms): 311 to 333 s each on 16 vCPUs (AMD EPYC, Intel Xeon).", "optB88-vdW single point on a slab, with a search for lower electronic states, 2 runs (126 to 159 atoms): 259 to 430 s each on 16 vCPUs (Intel Xeon).", "RPBE single point on a slab, with a search for lower electronic states, 2 runs (126 to 159 atoms): 154 to 196 s each on 16 vCPUs (Intel Xeon).", "rev-vdW-DF2 force constants of an adsorbate by finite differences in the DFT code, 6 runs (159 atoms): 761 to 2,020 s each on 16 vCPUs (AMD EPYC, Intel Xeon)."]}